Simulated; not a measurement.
{"formula": "NaLiTl2Cl8", "space_group": "I-4", "property": "band gap", "method": {"name": "HSE06, without phonons or spin–orbit coupling, but for the values that name the coupling", "program": "dft", "known_error": "In our tests on 150 semiconductors to which it gave 1 to 4 eV, HSE06 missed the measured gap by 0.3 eV on average, and was up to about 1 eV too narrow in ionic ones."}, "notes": ["The change that spin–orbit coupling makes to the gap is from HSE06 made self-consistent with it."], "caution": "The crystal's structure or ground state is in some doubt; see the notes after the results.", "values": {"band_gap_eV": 3.28, "gap_type": "direct", "valence_top_at": "Γ", "conduction_bottom_at": "Γ", "least_direct_gap_eV": 3.28, "band_gap_with_spin_orbit_eV": 3.27, "least_direct_gap_with_spin_orbit_eV": 3.27}, "structure": {"cell": {"a": 6.368, "c": 14.884}, "sites": [["Na", "2a", 0, 0, 0], ["Li", "2c", 0, 0.5, 0.25], ["Tl", "2b", 0, 0, 0.5], ["Tl", "2d", 0, 0.5, 0.75], ["Cl", "8g", 0.2115, 0.2542, 0.4152], ["Cl", "8g", 0.2125, 0.7738, 0.8269]], "relaxed_in": "r²SCAN+rVV10", "starting_structure": "a calculated one from the Alexandria database"}, "ground_state": {"method": "r²SCAN+rVV10", "program": "dft", "energy_above_hull_meV_per_atom": 37, "band_gap_eV": 2.39, "band_gap_with_spin_orbit_eV": 2.39, "magnetic_order": "none"}, "notes_on_the_results": {"notes": ["The remaining notes are on the crystal's structure and ground state.", "The crystal's relaxation moved far from the starting structure.", "The crystal's strongest bonds, judged by their lengths, formed layers before its relaxation, and now form a three-dimensional network."]}, "run_times": {"this_property": ["HSE06 single point with band energies (12 atoms, 32 k-points, bands at 3 k-points): 31 s on 16 vCPUs (Intel Xeon).", "HSE06 single point (12 atoms, 16 k-points): 10 s on 16 vCPUs (Intel Xeon).", "HSE06+SOC single point (12 atoms, 16 k-points): 77 s on 16 vCPUs (Intel Xeon).", "Together these used 31 vCPU-minutes."]}}